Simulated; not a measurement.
{"formula": "Ni12Ga3As", "space_group": "P4/mmm", "property": "relaxed structure and formation energy", "method": {"name": "r²SCAN", "program": "dft", "known_error": "On magnetic metals in our tests, it missed measured formation enthalpies by 0.08 eV per atom and volumes by 2% on average. Its competing phases and elements may have used any of our builds. Put on one zero, their energies agreed within 0.13 meV per atom in nine of ten, but about one magnetic run in fifty ended in another state."}, "notes": ["A learned potential took the relaxation's first steps, and DFT finished it. No distortion of lower symmetry was looked for, except any that an order of spins or orbitals brings, so the crystal may be unstable against one.", "The hull is built from a list of measured and predicted phases of these elements, in the same method. Most of those were relaxed by a learned potential and then loosely by DFT, which in a few left the potential's cell as it was.", "In our tests the cohesive energies of 22 transition metals missed by 0.4 eV per atom on average, and a compound carries its elements' errors in proportion.", "The states at the Fermi level are averaged over about 0.1 eV.", "A label such as Ni1 counts that element's sites, in the structure's order.", "Our list of phases has no other structure of this formula, so none was compared."], "caution": "Some of these results are doubtful; see the notes after them.", "values": {"formation_energy_eV_per_atom": -0.253, "energy_above_hull_meV_per_atom": 10, "cohesive_energy_eV_per_atom": 4.45, "band_gap_eV": 0.0, "states_at_fermi_level_per_eV_per_atom": 0.48, "unenhanced_sommerfeld_coefficient_mJ_per_K2_per_mol_of_atoms": 1.14, "density_g_per_cm3": 9.25, "volume_Å3_per_atom": 11.09, "magnetic_order": "antiferromagnetic", "kind_of_order_is_decided_in_this_method": false, "net_moment_μB_per_formula_unit": 0.0, "dimensions_of_bonding": 3, "is_polar": false, "nearest_neighbours_Å": {"Ni–Ga": 2.49, "Ni–As": 2.5, "Ni–Ni": 2.5}, "neighbours": {"Ni1, Ni3 and Ni4": "4 Ga at 2.49 to 2.50 Å and 8 Ni at 2.50 to 2.51 Å [cuboctahedron]", "Ni2": "4 As at 2.50 Å and 8 Ni at 2.50 Å", "Ni5": "8 Ni at 2.50 Å, 2 As at 2.50 Å and 2 Ga at 2.52 Å", "Ga1 and Ga2": "12 Ni at 2.49 to 2.52 Å [cuboctahedron]", "As": "12 Ni at 2.50 Å [AsNi₁₂ cuboctahedron]"}, "shortest_distances_of_other_pairs_Å": {"Ga–Ga": 3.52}, "lowest_mixture_of_other_formulas": [{"formula": "Ni3Ga", "space_group": "Pm-3m", "share_of_atoms": 0.5, "formation_energy_eV_per_atom": -0.278, "structure_is_from": "the Materials Project"}, {"formula": "Ni5GaAs", "space_group": "P4/mmm", "share_of_atoms": 0.438, "formation_energy_eV_per_atom": -0.284, "structure_is_by_analogy": true}, {"formula": "Ni", "share_of_atoms": 0.062}], "energy_above_that_mixture_meV_per_atom": 10}, "structure": {"cell": {"a": 3.535, "c": 14.202}, "sites": [["Ni", "1a", 0, 0, 0], ["Ni", "1b", 0, 0, 0.5], ["Ni", "2g", 0, 0, 0.2507], ["Ni", "4i", 0, 0.5, 0.1247], ["Ni", "4i", 0, 0.5, 0.3751], ["Ga", "1c", 0.5, 0.5, 0], ["Ga", "2h", 0.5, 0.5, 0.2481], ["As", "1d", 0.5, 0.5, 0.5]], "relaxed_in": "r²SCAN", "before_relaxation": {"source": "a calculated one from the Alexandria database", "space_group": "P4/mmm", "cell": {"a": 3.575, "c": 14.392}, "sites": [["Ni", "1a", 0, 0, 0], ["Ni", "1b", 0, 0, 0.5], ["Ni", "2g", 0, 0, 0.2511], ["Ni", "4i", 0, 0.5, 0.1248], ["Ni", "4i", 0, 0.5, 0.3757], ["Ga", "1c", 0.5, 0.5, 0], ["Ga", "2h", 0.5, 0.5, 0.2482], ["As", "1d", 0.5, 0.5, 0.5]]}}, "notes_on_the_results": {"notes": ["Through its 4 As, Ni2 shares edges with 12 Ni, and corners with 20 Ni (Ni–As–Ni 120 to 180°). Through its 2 As, Ni5 shares edges with 3 Ni, and corners with 16 Ni (Ni–As–Ni 60 to 180°). That count leaves out Ga.", "The formation energy is relative to ferromagnetic fcc Ni, α-Ga and black As (not its usual form).", "The relaxed crystal is itself among the listed phases, one from Alexandria.", "The magnetic order is undecided, since the lowest states are too close to rank with confidence. DFT often gives a metal weak moments that the real one lacks, so this one's may not be real."]}, "run_times": {"relaxation_and_ground_state": ["The learned potential PET-OMat, first guess at the structure, which DFT may not use (16 atoms): 8 s on 4 vCPUs (Intel Xeon).", "r²SCAN single point, 9 runs (16 atoms): from 15 s (50 k-points, spin-polarised) to 48 s (256 k-points, spin-polarised, light settings) on 4 vCPUs (AMD EPYC), summing to 4.5 min.", "r²SCAN single point, 6 runs: from 19 s (32 atoms, 128 k-points, spin-polarised, light settings) to 73 s (32 atoms, 676 k-points, spin-polarised) on 16 vCPUs (AMD EPYC), summing to 3.7 min.", "r²SCAN relaxation, 2 runs (16 atoms): 24 s (256 k-points, spin-polarised, 7 steps) and 30 s (1,352 k-points, 5 steps) on 16 vCPUs (AMD EPYC).", "r²SCAN single point with band energies (32 atoms, 676 k-points, bands at 96 k-points, spin-polarised): 2.2 min on 16 vCPUs (AMD EPYC).", "Together these used 2.1 vCPU-hours."]}}